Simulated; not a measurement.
{"formula": "Li7In2", "space_group": "P-3m1", "property": "plasma frequency and Fermi velocity", "method": {"name": "r²SCAN", "program": "The DFT code and BoltzTraP2 26.3.1", "known_error": "In our tests on 28 metals, its plasma frequencies missed the measured ones by 13% in the median and were mostly too high, most of all in the magnets Fe and FeSn, at 1.7 and 2.6 times the measured."}, "notes": ["BoltzTraP2 interpolated the bands from 429 irreducible k-points. The sums over the Fermi surface are at 300 K, without spin–orbit coupling. The plasma frequency is Drude's, unscreened. All electrons are taken to have one mean free path λ, which isn't calculated. Correlations that make electrons heavier are left out."], "values": {"plasma_frequency_eV": 5.53, "rms_fermi_velocity_1e5_m_per_s": 6.99, "resistivity_times_mean_free_path_1e-16_ohm_m2": 12.0, "lowest_plasma_frequency_eV": 4.92, "highest_plasma_frequency_eV": 5.81, "resistivity_times_mean_free_path_along_best_axis_1e-16_ohm_m2": 11.2, "resistivity_times_mean_free_path_along_worst_axis_1e-16_ohm_m2": 14.1}, "structure": {"cell": {"a": 4.718, "c": 8.599}, "sites": [["Li", "1a", 0, 0, 0], ["Li", "2c", 0, 0, 0.3271], ["Li", "2d", "1/3", "2/3", 0.104], ["Li", "2d", "1/3", "2/3", 0.4286], ["In", "2d", "1/3", "2/3", 0.7683]], "relaxed_in": "r²SCAN", "starting_structure": "a calculated one from the Alexandria database"}, "ground_state": {"method": "r²SCAN", "program": "dft", "energy_above_hull_meV_per_atom": 8, "magnetic_order": "none"}, "notes_on_the_results": {"notes": ["The plasma frequency is 5.81 eV in the ab plane and 4.92 along c, with a root mean square of 5.53. On their own k-mesh, these sums have 0.44 states per eV and atom at the Fermi level.", "The resistivity times λ is 11.2 × 10⁻¹⁶ Ω m² in the ab plane and 14.1 along c, with a harmonic mean of 12.0."]}, "run_times": {"this_property": ["r²SCAN single point with band energies (9 atoms, 375 k-points, bands at 69 k-points): 6 s on 4 vCPUs (Intel Xeon).", "r²SCAN single point with band energies, 4 runs (9 atoms, 375 k-points): from 6 s (bands at 161 k-points) to 11 s (bands at 429 k-points) on 16 vCPUs (Intel Xeon), summing to 35 s.", "BoltzTraP2, band interpolation and Boltzmann transport, 3 runs (9 atoms, 6 bands): from 9 s (69 irreducible k-points) to 10 s (429 irreducible k-points) on 4 vCPUs (Intel Xeon), summing to 28 s.", "Together these used 12 vCPU-minutes."]}}